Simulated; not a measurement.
{"formula": "MnGa4", "space_group": "Im-3m", "property": "relaxed structure and ground state", "method": {"name": "revPBE+D3", "program": "dft", "in_general": "The crystal is relaxed with density functional theory in a plane-wave PAW code, using revPBE+D3, with spin. That is revPBE, a GGA functional, with the D3(BJ) correction for dispersion forces. DFT starts from a learned potential's guess (PET-MAD or PET-OMat) where that lies near the starting structure, and from the starting structure too where the guess goes far. A few collinear magnetic orders are tried wherever a moment survives, and the relaxation keeps the starting symmetry unless such an order lowers it. All this is at 0 K, for perfectly ordered crystals, without zero-point energy, spin–orbit coupling or a Hubbard U."}, "values": {"volume_Å3_per_atom": 16.88, "density_g_per_cm3": 6.57, "formation_energy_eV_per_atom": -0.183, "band_gap_eV": 0.0, "magnetic_order": "antiferromagnetic", "net_spin_moment_μB_per_formula_unit": 0.0, "largest_atomic_spin_moment_μB": 1.12}, "structure": {"cell": {"a": 5.526}, "sites": [["Mn", "2a", 0, 0, 0], ["Ga", "8c", 0.25, 0.25, 0.25]], "relaxed_in": "revPBE+D3", "starting_structure": "a calculated one from the Materials Project", "before_relaxation": {"space_group": "Im-3m", "cell": {"a": 5.544}, "sites": [["Mn", "2a", 0, 0, 0], ["Ga", "8c", 0.25, 0.25, 0.25]]}}, "notes_on_the_results": {"notes": ["Relaxed MnGa₄: space group Im-3m, 5 atoms in the primitive cell, 16.88 Å³ per atom, 6.57 g/cm³", "Neighbours: Mn has 8 Ga at 2.39 Å [cube]. Ga has 2 Mn at 2.39 Å (180° apart) and 6 Ga at 2.76 Å.", "Formation energy: −0.183 eV per atom, from antiferromagnetic γ-Mn (space group I4/mmm, not its usual form) and α-Ga (space group Cmce).", "Magnetism: antiferromagnetic, with no net moment. Spins are opposed in all of the Mn–Mn pairs at 4.79 Å and in none at 5.53 Å. The spins form alternating (100) layers, 2.8 Å apart. The moments within atomic spheres, whose radii are about 0.4 of each atom's shortest bond and so grow with it, are Mn ±1.12 μB.", "This is the lowest state found from eight collinear starts. On the structure relaxed from parallel spins, rougher runs with fewer k-points give the states these energies in meV per Mn, by the share of Mn–Mn pairs that are opposed: this order (all at 4.79 Å), −46; parallel (0.7 μB on Mn), 0; half at 4.79 Å (0.5 μB on Mn), +39; no moments, +48. With the full k-points, and relaxed only where that promised a gain, this state lies 41 meV per Mn below parallel spins. Relaxing this order promised next to no gain, so its structure is the one to which the parallel start relaxed.", "Band gap (revPBE+D3): none, so it is a metal. The density of states at the Fermi level, averaged over about 0.1 eV, is 0.29 per eV per atom."]}, "run_times": {"this_calculation": ["revPBE+D3 single point, 12 runs: from 5 s (5 atoms, 7×7×7 k-mesh, spin-polarised, light settings) to 21 s (10 atoms, 256 k-points, spin-polarised, light settings) on 4 vCPUs (Intel Xeon), summing to 2.2 min.", "revPBE+D3 relaxation (5 atoms, 8×8×8 k-mesh, spin-polarised, 5 steps): 10 s on 4 vCPUs (Intel Xeon).", "revPBE+D3 single point with band energies (10 atoms, 9×9×9 k-mesh, bands at 68 k-points, spin-polarised): 21 s on 4 vCPUs (Intel Xeon).", "s-dftd3, D3 dispersion energies at several volumes (5 atoms): 1 s on 4 vCPUs (AMD EPYC).", "Together these used 11 vCPU-minutes."]}}